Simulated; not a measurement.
{"formula": "In7Te", "space_group": "Fm-3m", "property": "Bader charges", "method": {"name": "r²SCAN, with Bader's analysis of the density", "program": "our DFT code", "known_error": "In our tests on over 100 crystals, our DFT code's and VASP's mean charges of an element differed by 0.01 e in the median, and by about 0.3 e at most, in perchlorates, where our DFT code's match a calculation with all the electrons."}, "notes": ["Sites are numbered by element in the order of the structure's list, and are given only where an element's atoms differ by 0.05 e or more.", "A Bader charge is not an oxidation state: in a salt it's usually smaller, and in an alloy it also counts how the atoms share the space.", "Our own script averages the atoms' charges, and gives any maximum of the density on a bond between two like atoms of a non-metal or metalloid to those atoms.", "Electrons between the atoms, as in an electride, count as an atom's unless the density has a maximum there.", "The values leave out spin–orbit coupling."], "structure": {"cell": {"a": 9.636}, "sites": [["In", "4a", 0, 0, 0], ["In", "24d", 0, 0.25, 0.25], ["Te", "4b", 0.5, 0.5, 0.5]], "relaxed_in": "r²SCAN", "starting_structure": "a calculated one from the Alexandria database"}, "values": {"mean_charges_e": {"In": 0.11, "Te": -0.75}, "charges_of_unlike_sites_e": {"In1": 0.0, "In2": 0.12}, "mean_basin_volumes_Å3": {"In": 27.0, "Te": 34.6}}, "ground_state": {"method": "r²SCAN", "program": "our DFT code", "energy_above_hull_meV_per_atom": 113, "magnetic_order": "none"}, "run_times": {"this_property": ["Our DFT code, r²SCAN single point with Bader charges (8 atoms, 432 k-points): 10 s on 4 vCPUs (AMD EPYC)."]}}